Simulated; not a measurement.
{"formula": "Ba3BiN", "space_group": "P6_3/mmc", "property": "refractive index and optical absorption", "method": {"name": "r²SCAN with spin–orbit coupling, by independent particles, with the shift that would give HSE06's gap without the coupling, and without excitons, local fields or phonons", "program": "dft", "known_error": "In our tests it missed 15 measured gaps of compounds of Tl, Pb or Bi by 0.4 eV on average, mostly too low, and eight refractive indices were 4% too high."}, "notes": ["Each transition is smeared by 0.1 eV, which limits how well an onset is placed.", "The remaining notes are on the crystal's structure and ground state.", "Without spin–orbit coupling, the gap in r²SCAN+rVV10 of a compound of Pb, Bi or Po can be far wider than the real one, as it is in PbTe and Bi₂Te₃.", "With spin–orbit coupling a gap in r²SCAN+rVV10 is usually too narrow, so it needn't be nearer the real one than the gap without."], "caution": "The crystal's structure or ground state is in some doubt; see the notes after the results.", "values": {"refractive_index_at_long_wavelengths": 3.09, "electronic_permittivity": 9.56, "refractive_index_at_589_nm": 3.68, "refractive_index_at_589_nm_by_polarisation": {"across c": 3.63, "along c": 3.77}, "birefringence_at_long_wavelengths": 0.139, "birefringence_at_589_nm": 0.134, "abbe_number": null, "onset_of_direct_absorption_at_1_per_μm_eV": 1.16, "onset_above_band_gap_eV": 0.07, "onset_of_direct_absorption_at_10_per_μm_eV": 1.72, "direct_absorption_at_589_nm_per_μm": 19, "efficiency_of_an_ideal_solar_cell_0.5_μm_thick_by_direct_absorption_percent": 30.5}, "structure": {"cell": {"a": 7.616, "c": 6.667}, "sites": [["Ba", "6h", 0.8413, 0.6826, 0.25], ["Bi", "2c", "1/3", "2/3", 0.25], ["N", "2a", 0, 0, 0]], "relaxed_in": "r²SCAN+rVV10", "starting_structure": "a calculated one from the Materials Project"}, "ground_state": {"method": "r²SCAN+rVV10", "program": "dft", "energy_above_hull_meV_per_atom": 0, "magnetic_order": "none"}, "notes_on_the_results": {"notes": ["Every transition is moved up by 0.33 eV, which without the coupling would make the least direct gap 1.41 eV, as in HSE06. The coupling narrows r²SCAN's least direct gap by 0.33 eV, to 0.76 eV, which the shift makes 1.09 eV. It narrows r²SCAN's band gap by 0.33 eV, and the same change turns the 1.41 eV in HSE06 into 1.09 eV.", "Some polarisation reaches 1 per μm at 1.11 eV, and at 1.38 eV all of them do, a spread of 0.27 eV. By axis, it is first reached at 1.11 eV across c and 1.38 eV along c.", "Up to 8 eV, the mean ε₂, smoothed, has peaks of 10 at 2.5 eV, 11 at 3.7 eV and 11 at 4.4 eV.", "Light of 589 nm lies above the direct gap, so the index there is the real part of a complex one, which we haven't tested and which can change fast with the wavelength. The mean index doesn't rise from 656 nm to 486, where it is 3.58 and 3.42, so it has no Abbe number.", "Sunlight (AM1.5G) offers 44.5 mA/cm² above the band gap of 1.09 eV, of which a film 500 nm thick on a mirror, with no reflection at its front, absorbs 41.8. With only the radiative loss of a perfect absorber with that gap, a film's efficiency would be 30.5%.", "Without the coupling, by the same functional and shift, absorption would reach 1 per μm at 1.58 eV, which is 0.17 eV above its band gap of 1.41 eV; the spread between polarisations would be 0.16 eV; at 589 nm the absorption would be 15 per μm and the index 3.82; a film's efficiency would be 27.7%.", "The remaining notes are on the crystal's structure and ground state.", "Learned potentials relaxed some other structures of this formula and put them higher, and DFT didn't calculate them, so one may still be lower."]}, "run_times": {"this_property": ["r²SCAN single point, 2 runs (10 atoms): 3 s (36 k-points) and 12 s (150 k-points) on 4 vCPUs.", "r²SCAN single point with band energies, 2 runs (10 atoms, 36 k-points): 7 s (bands at 28 k-points) and 7 s (bands at 3 k-points) on 4 vCPUs.", "HSE06 single point with band energies (10 atoms, 4×4×4 k-mesh, bands at 1 k-point): 34 s on 16 vCPUs (AMD EPYC).", "r²SCAN+SOC single point with band energies (10 atoms, 36 k-points, with a search for the band edges): 1.8 min on 16 vCPUs (AMD EPYC).", "r²SCAN+SOC single point with independent-particle optics (10 atoms, 80 k-points, 2,160-point k-mesh for the optics, 176 empty bands): 13 min on 16 vCPUs (AMD EPYC).", "r²SCAN single point with independent-particle optics (10 atoms, 80 k-points, 2,160-point k-mesh for the optics, 88 empty bands): 2.0 min on 16 vCPUs (AMD EPYC).", "r²SCAN single point with independent-particle optics (10 atoms, 80 k-points, 88 empty bands): 8.1 min on 4 vCPUs (Intel Xeon).", "Together these used 5.1 vCPU-hours."]}}